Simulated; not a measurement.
{"formula": "YSc3Hf2N6", "space_group": "C2/m", "property": "band gap", "method": {"name": "HSE06, without phonons or spin–orbit coupling", "program": "dft", "known_error": "In our tests HSE06 closed several narrow gaps, of up to 0.3 eV, and an optical one of 0.75 eV. A zero can also be false where the real crystal has a lower symmetry."}, "notes": ["The calculation keeps the crystal's symmetry, so it could miss a gap that needs orbitals or charges to order, or atoms to pair."], "values": {"band_gap_eV": 0.0}, "structure": {"cell": {"a": 14.07, "b": 3.229, "c": 6.471, "beta": 102.94}, "sites": [["Y", "2a", 0, 0, 0], ["Sc", "2c", 0, 0, 0.5], ["Sc", "4i", 0.3329, 0, 0.1672], ["Hf", "4i", 0.3331, 0, 0.6651], ["N", "4i", 0.1688, 0, 0.5801], ["N", "4i", 0.1717, 0, 0.0934], ["N", "4i", 0.4963, 0, 0.7353]], "relaxed_in": "r²SCAN", "starting_structure": "a calculated one from the Alexandria database"}, "ground_state": {"method": "r²SCAN", "program": "dft", "energy_above_hull_meV_per_atom": 38, "band_gap_eV": 0.0, "band_gap_with_spin_orbit_eV": 0.0, "magnetic_order": "none"}, "run_times": {"this_property": ["HSE06 single point with band energies (12 atoms, 120 k-points, bands at 13 k-points): 26 s on 16 vCPUs (AMD EPYC)."]}}